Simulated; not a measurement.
{"formula": "SrNi2Rh", "space_group": "R3m", "property": "electric field gradients and quadrupole couplings", "method": {"name": "r²SCAN", "program": "our DFT code", "known_error": "In our tests on 74 crystals, none a known magnet or with a U, 83 quadrupole couplings lay typically 10% from the measured ones, but small ones can be far off, and in four salts with nearly degenerate d orbitals Fe's Mössbauer splittings were mostly 1.6 to 3 times too large."}, "notes": ["The gradients are for atoms at rest. Vzz is the tensor's principal value of largest size. A coupling is the size of eQVzz/h, for the isotope's tabulated quadrupole moment Q (Stone, IAEA, INDC(NDS)-0833, 2021). A site's number counts its element's sites in the structure's order.", "The gradients are those of the magnetic state, whose order, uneven filling of the orbitals or slight distortion can give a site a gradient or an asymmetry that the structure's symmetry forbids. Where it makes a site's atoms differ, the largest is given. An NQR line leaves out the hyperfine field of that order, which would split it.", "The remaining notes are on the crystal's structure and ground state.", "r²SCAN can give a metal moments that are too large, or that the real one lacks, and can choose the wrong order."], "caution": "Some of these results are doubtful; see the notes after them.", "values": {"sites": {"Sr": {"Vzz_1e21_V_per_m2": -9.85, "asymmetry": 0.0, "isotope": "87Sr", "quadrupole_coupling_size_MHz": 72.7, "highest_NQR_line_MHz": 12.1}, "Ni1": {"Vzz_1e21_V_per_m2": 0.57, "asymmetry": 0.0, "Vzz_axis": "along c", "isotope": "61Ni", "quadrupole_coupling_size_MHz": 2.22, "highest_NQR_line_MHz": 1.11}, "Ni2": {"Vzz_1e21_V_per_m2": -2.46, "asymmetry": 0.0, "Vzz_axis": "along c", "isotope": "61Ni", "quadrupole_coupling_size_MHz": 9.64, "highest_NQR_line_MHz": 4.82}, "Rh": {"Vzz_1e21_V_per_m2": 4.71, "asymmetry": 0.0}}}, "structure": {"cell": {"a": 4.174, "c": 15.69}, "sites": [["Sr", "3a", 0, 0, 0], ["Ni", "3a", 0, 0, 0.1817], ["Ni", "3a", 0, 0, 0.501], ["Rh", "3a", 0, 0, 0.8156]], "relaxed_in": "r²SCAN", "starting_structure": "a calculated one from the Alexandria database"}, "ground_state": {"method": "r²SCAN", "program": "our DFT code", "energy_above_hull_meV_per_atom": 64, "magnetic_order": "ferromagnetic", "kind_of_order_is_decided_in_this_method": false}, "notes_on_the_results": {"notes": ["By Löwdin's projections, Ni1's d orbitals hold 8.80 electrons, and dxy + dx²−y² − (dxz + dyz)/2 − dz² is −0.23, with z along the axis of Vzz; Ni2's d orbitals hold 8.77 electrons, and dxy + dx²−y² − (dxz + dyz)/2 − dz² is −0.28, with z along the axis of Vzz. These counts move charge from anions to cations, so they compare only between sites with like neighbours, and to about 0.03 electron. A positive imbalance makes Vzz more positive, but uneven p orbitals, which aren't counted, often outweigh it.", "The gradient at Ni1 and Ni2 is less sure than the known error says. In our repeats of gradients over 0.3 × 10²¹ V/m² that passed our other checks, our DFT code's and VASP's sizes differed by over a quarter at 17 of 48 sites of Ni and 12 of 44 of Ir, against 4% of all others.", "At Sr and Rh, a coarser mesh of k-points may change the gradient by up to a quarter, or by 0.04 × 10²¹ V/m² where it is small.", "The remaining notes are on the crystal's structure and ground state.", "Another structure of this formula, one from Alexandria in space group R-3m, lies 16 meV per atom below the crystal.", "The magnetic order is undecided, since the lowest states are too close to rank with confidence."]}, "run_times": {"this_property": ["Our DFT code, r²SCAN single point with electric field gradients, 2 runs (4 atoms, spin-polarised): 1.9 min (5,292 k-points) and 2.4 min (15,680 k-points) on 16 vCPUs.", "Our DFT code, r²SCAN single point (4 atoms, 3,456 k-points, spin-polarised): 44 s on 16 vCPUs (AMD EPYC).", "Together these used 81 vCPU-minutes."]}}